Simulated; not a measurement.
{"formula": "YCoO3", "space_group": "Pnma", "property": "point defect", "of": {"defect": "Hf on Y's site"}, "method": {"name": "r²SCAN supercell at one k-point, searched from several starting structures in PBEsol, corrected for its size, and set against HSE06's band edges", "program": "VASP 6.6.1, with our DFT code for the band edges and the permittivity, and pydefect 0.10.1 for the correction"}, "notes": ["Charges from +1 to −1 were calculated, in a supercell of 80 atoms whose images lie 10.3 Å apart. There, at one mean-value k-point, away from Γ, VASP relaxed ten defect structures with PBEsol, and then, with r²SCAN, the best at each charge that the defect held. A relaxation stops, often at its first step in the second functional, once it is predicted to gain under 4 meV more in the first or 8 meV in the second, and that gain is counted. One that runs out of steps may have up to 50 meV left. The size correction (after Kumagai and Oba) uses a static permittivity of 16.7 to 17.5 by axis.", "Only the nearest neighbours are listed, so longer bonds may be left out. The host's Co may turn high-spin beside a defect, which wasn't sought, so lower states may have been missed. HSE06 may make the gap of a non-magnetic compound of Co far too wide, as it does pyrite's by over 1 eV, so levels may lie nearer one edge or both than is given. The edges' error also passes into the formation energies of charged states, and of those with a shallow or localised carrier.", "The remaining notes are on the crystal's structure and ground state.", "A real form can lie above another if it is made at high pressure or temperature. DFT can also misrank two forms, as r²SCAN puts rutile above anatase, and hcp Co above bcc."], "caution": "Some of these results are doubtful; see the notes after them.", "structure": {"cell": {"a": 5.413, "b": 7.358, "c": 5.131}, "sites": [["Y", "4c", 0.0697, 0.25, 0.4816], ["Co", "4a", 0, 0, 0], ["O", "4c", 0.4739, 0.25, 0.5968], ["O", "8d", 0.2, 0.5488, 0.6945]], "relaxed_in": "r²SCAN", "starting_structure": "a calculated one from the Materials Project"}, "values": {"host_band_gap_eV": 3.17, "stable_charges": [1, 0], "transition_levels": [{"charges": "+1/0", "above_valence_band_eV": null, "below_conduction_band_eV": null}], "formation_energy_with_fermi_level_at_valence_band_top_eV": {"+1": -1.38, "0": null}, "formation_energy_with_fermi_level_in_mid_gap_eV": 0.2, "growth_for_these_energies": {"chemical_potentials_from_elements_at_0_K_eV": {"Hf": -9.46, "Y": -8.05}, "in_equilibrium_with": ["solid Y₂O₃ from the Materials Project", "solid Co₃O₄ from the Materials Project", "solid Y₄Hf₃O₁₂ from our own calculations"]}}, "ground_state": {"method": "r²SCAN", "program": "our DFT code", "energy_above_hull_meV_per_atom": 14, "magnetic_order": "none"}, "notes_on_the_results": {"notes": ["Aligned by the mean electrostatic potential, HSE06's valence-band top lies 1.65 eV below r²SCAN's, and its conduction-band bottom 0.54 eV above r²SCAN's, whose gap is 0.98 eV with the supercell's settings. Unless it is said below, a deep level stays put while those edges move, so its depth changes by that edge's shift.", "At a charge of +1, it has 8 O at 2.10 to 2.45 Å, where Y had 8 O at 2.22 to 2.55 Å.", "By these energies the crystal can't form from O₂ at 1000 K and 1 bar (−1.10 eV for O), so the growth that needs the least of that gas is taken, whether or not it is the best.", "Where Hf has a partly filled d or f shell, its levels are less sure, since r²SCAN misplaces such a shell. This method can miss carriers that trap themselves on low-spin Co in its oxides, so it may miss one on Co here, and a shallow level may in truth be deep. At a charge of −1 the extra electrons spread widely from each of the search's usual starting structures that settled in PBEsol, whose conduction band lies too low. A DX centre isn't ruled out.", "At a charge of 0 no state was found that holds the electron tightly, but it may well trap itself on Co, so that charge's energy and levels aren't settled.", "These numbers aren't settled, and are only for information. With the Fermi level at the valence-band top, the formation energy came out at 1.71 eV at a charge of 0. Counted from the valence-band top, the runs put the level (+1/0) at 3.09 eV.", "With the Fermi level less than 1.38 eV above the valence-band top its energy is below zero, so it would form until it had pushed the Fermi level back.", "The remaining notes are on the crystal's structure and ground state.", "The crystal lies 14 meV per atom above another structure of this formula, one from our own calculations in space group P2_1/m.", "At its size, the gap in r²SCAN is typically 20 to 40% too narrow, by our tests, and can be under half the real one."], "on_the_method": {"known_error": "Twenty donors' levels were 0.15 eV from measured ones on average, but the seven deeper than 0.1 eV were 0.4 off and the worst 1.4; formation energies were 0.5 eV off for Schottky and Frenkel pairs, nearly all in halides, and a like calculation of neutral oxygen vacancies was 0.8 eV off."}}, "run_times": {"this_property": ["Our DFT code, r²SCAN single point, 2 runs (20 atoms): 9 s (54 k-points) and 15 s (200 k-points) on 4 vCPUs (AMD EPYC).", "Our DFT code, HSE06 single point with band energies (20 atoms, 90 k-points, bands at 4 k-points): 3.4 min on 16 vCPUs (AMD EPYC).", "Our DFT code, r²SCAN single point with band energies (20 atoms, 96 k-points, bands at 4 k-points): 21 s on 4 vCPUs (AMD EPYC).", "Our DFT code, r²SCAN DFPT Γ-point phonons, permittivity and Born charges with their ground state (20 atoms, 120 k-points, further k-points of its own for the field's response): 3.2 min on 16 vCPUs (AMD EPYC).", "pydefect, finite-size charge corrections, 12 runs: 2 to 5 s each on 4 vCPUs (Intel Xeon), summing to 34 s.", "Its runs, timed or not, include those on the perfect crystal, and any on an element, but not those behind its hull of competing phases."]}}